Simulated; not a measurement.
{"formula": "TlH3F4", "space_group": "R-3c", "property": "electric field gradients and quadrupole couplings", "method": {"name": "r²SCAN", "program": "dft", "known_error": "In our tests on 74 crystals, 83 quadrupole couplings of various elements lay typically 10% from the measured ones, and within 25% four times in five, though small ones can be far off."}, "notes": ["The gradients are for atoms at rest. Vzz is the tensor's principal value of largest size. A coupling is the size of eQVzz/h, for the isotope's tabulated quadrupole moment Q (Stone, IAEA, INDC(NDS)-0833, 2021). A site's number counts its element's sites in the structure's order.", "Spin–orbit coupling is left out, which can move the gradients at and beside Tl. In our tests it moved some heavy elements' by next to nothing, and Bi's in Bi₂Se₃ by over half.", "We haven't compared a gradient at Tl with measurement, so the known error doesn't cover it.", "Our tests had no ²H.", "The remaining notes are on the crystal's structure and ground state.", "Without spin–orbit coupling, the gap in r²SCAN of a halide of Tl or Pb is typically about 10% too narrow.", "With spin–orbit coupling a gap in r²SCAN is usually too narrow, so it needn't be nearer the real one than the gap without."], "structure": {"cell": {"a": 7.731, "c": 12.02}, "sites": [["Tl", "6b", 0, 0, 0], ["H", "18e", 0.1842, 0, 0.25], ["F", "6a", 0, 0, 0.25], ["F", "18e", 0.311, 0, 0.25]], "relaxed_in": "r²SCAN", "starting_structure": "a calculated one, made by putting other elements into a structure from the Materials Project or the Crystallography Open Database and relaxing it with the learned potential PET-OMat"}, "values": {"sites": {"Tl": {"Vzz_1e21_V_per_m2": 2.58, "asymmetry": 0.0}, "H": {"Vzz_1e21_V_per_m2": 2.54, "asymmetry": 0.01, "Vzz_axis": "at right angles to c (towards a neighbouring F)", "isotope": "2H", "quadrupole_coupling_size_MHz": 0.175, "highest_NQR_line_MHz": 0.132}, "F1": {"Vzz_1e21_V_per_m2": -5.77, "asymmetry": 0.0}, "F2": {"Vzz_1e21_V_per_m2": 18.5, "asymmetry": 0.1}}}, "ground_state": {"method": "r²SCAN", "program": "dft", "energy_above_hull_meV_per_atom": 0, "magnetic_order": "none"}, "notes_on_the_results": {"notes": ["Among the atoms of H, Vzz lies along 3 different directions."]}, "run_times": {"this_property": ["r²SCAN single point with electric field gradients (16 atoms, 243 k-points): 12 s on 4 vCPUs (Intel Xeon)."]}}